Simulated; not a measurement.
{"formula": "SnTeI6", "space_group": "C2/m", "property": "plasma frequency and Fermi velocity", "method": {"name": "r²SCAN+rVV10", "program": "The DFT code and BoltzTraP2 26.3.1", "known_error": "In our tests on 28 metals, its plasma frequencies missed the measured ones by 13% in the median and were mostly too high, most of all in the magnets Fe and FeSn, at 1.7 and 2.6 times the measured."}, "caution": "Some of these results are doubtful; see the notes after them.", "values": {"plasma_frequency_eV": null, "rms_fermi_velocity_1e5_m_per_s": null, "resistivity_times_mean_free_path_1e-16_ohm_m2": null}, "structure": {"cell": {"a": 7.378, "b": 12.506, "c": 7.424, "beta": 110.31}, "sites": [["Sn", "2a", 0, 0, 0], ["Te", "2d", 0, 0.5, 0.5], ["I", "4i", 0.2308, 0, 0.7632], ["I", "8j", 0.2372, 0.3282, 0.7458]], "relaxed_in": "r²SCAN+rVV10", "starting_structure": "a calculated one from the Alexandria database"}, "ground_state": {"method": "r²SCAN+rVV10", "program": "dft", "energy_above_hull_meV_per_atom": 45, "magnetic_order": "none"}, "notes_on_the_results": {"notes": ["The sums over the Fermi surface are at 300 K, without spin–orbit coupling. The plasma frequency is Drude's, unscreened. All electrons are taken to have one mean free path λ, which isn't calculated. Correlations that make electrons heavier are left out. The figures below failed a check, so they are only a guide, and aren't given as values.", "The plasma frequency is 1.45 eV along [10−1], 0.25 along [101] and 0.19 along b, with a root mean square of 0.86. The root-mean-square velocity is 4.88 × 10⁵ m/s. On their own k-mesh, these sums have 0.047 states per eV and atom at the Fermi level.", "The resistivity times λ is 140 × 10⁻¹⁶ Ω m² along [10−1], 2300 along [101] and 4700 along b, with a harmonic mean of 385. A product of over 999 isn't given as a value, since it is only rough, and the k-mesh's noise can make it far too low.", "These figures aren't settled: between the two densest k-meshes that were used, the lowest, the middle and the highest plasma frequency differ by 0.03, 0.08 and 0.27 eV, and their root mean square by 17%.", "A plasma frequency under 0.2 eV may be mostly the k-mesh's noise.", "These figures fail our check of the slopes at some points, where the interpolated ones are about 14% too shallow.", "The remaining notes are on the crystal's structure and ground state.", "The ground state's bands, in r²SCAN+rVV10, touch or overlap only slightly, and that functional can close a real gap."]}, "run_times": {"this_property": ["r²SCAN+rVV10 single point with band energies, 18 runs (8 atoms, 160 k-points): from 6 s (bands at 77 k-points) to 2.8 min (bands at 1,409 k-points) on 16 vCPUs, summing to 19 min.", "BoltzTraP2, band interpolation and Boltzmann transport, 4 runs (8 atoms, 2 bands): from 2 s (77 irreducible k-points) to 9 s (1,459 irreducible k-points) on 4 vCPUs (Intel Xeon), summing to 16 s.", "BoltzTraP2, band interpolation and Boltzmann transport, 2 runs (8 atoms, 2 bands): 33 s (4,227 irreducible k-points) and 7.0 min (11,144 irreducible k-points) on 32 vCPUs (AMD EPYC).", "Together these used 9.2 vCPU-hours."]}}